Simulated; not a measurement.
{"formula": "C10H14Cl2N4O7P2", "space_group": "C2/c", "property": "point defect", "of": {"defect": "P vacancy"}, "method": {"name": "r²SCAN+rVV10 supercell at one k-point, searched from several starting structures in PBEsol, corrected for its size, and set against HSE06's band edges", "program": "VASP 6.6.1, with our DFT code for the band edges and the permittivity, and pydefect 0.10.1 for the correction"}, "notes": ["Charges from +3 to −1 were calculated, in a supercell of 78 atoms whose images lie 10.1 Å apart. There, at one mean-value k-point, away from Γ, VASP relaxed 13 defect structures with PBEsol, and then, with r²SCAN+rVV10, the best at each charge that the defect held. A relaxation stops, often at its first step in the second functional, once it is predicted to gain under 4 meV more in the first or 8 meV in the second, and that gain is counted. One that runs out of steps may have up to 50 meV left. The size correction (after Kumagai and Oba) uses a static permittivity of 3.9 to 4.7 by axis.", "Only the nearest neighbours are listed, so longer bonds may be left out.", "The remaining notes are on the crystal's structure and ground state.", "In a crystal of molecules, the gap in r²SCAN+rVV10 was typically 35 to 45% narrower than by G₀W₀ in our tests."], "caution": "Some of these results are doubtful; see the notes after them.", "structure": {"cell": {"a": 16.771, "b": 11.08, "c": 11.107, "beta": 129.59}, "sites": [["C", "8f", 0.1222, 0.1736, 0.4041], ["C", "8f", 0.123, 0.2126, 0.1937], ["C", "8f", 0.1276, 0.2993, 0.4312], ["C", "8f", 0.1315, 0.334, 0.2214], ["C", "8f", 0.1325, 0.3783, 0.3411], ["H", "8f", 0.1041, 0.0445, 0.2515], ["H", "8f", 0.1249, 0.0013, 0.4709], ["H", "8f", 0.119, 0.1731, 0.1008], ["H", "8f", 0.1096, 0.1125, 0.5664], ["H", "8f", 0.129, 0.3298, 0.5253], ["H", "8f", 0.1374, 0.475, 0.3605], ["H", "8f", 0.2277, 0.3175, 0.8852], ["P", "8f", 0.1023, 0.1914, 0.7986], ["O", "4e", 0, 0.7415, 0.25], ["O", "8f", 0.0682, 0.0935, 0.6807], ["O", "8f", 0.1573, 0.2962, 0.7824], ["O", "8f", 0.1662, 0.148, 0.9651], ["N", "8f", 0.1213, 0.0909, 0.4892], ["N", "8f", 0.1182, 0.1363, 0.2837], ["Cl", "8f", 0.1421, 0.4304, 0.1105]], "relaxed_in": "r²SCAN+rVV10", "starting_structure": "a measured one from the Crystallography Open Database"}, "values": {"stable_charges": null, "transition_levels": null, "formation_energy_with_fermi_level_at_valence_band_top_eV": null, "formation_energy_with_fermi_level_in_mid_gap_eV": null}, "ground_state": {"method": "r²SCAN+rVV10", "program": "our DFT code", "energy_above_hull_meV_per_atom": 172, "magnetic_order": "none"}, "notes_on_the_results": {"notes": ["The band edges are HSE06's, by our DFT code, 3.6 eV apart. Aligned by the mean electrostatic potential, HSE06's valence-band top lies 0.40 eV below r²SCAN+rVV10's, and its conduction-band bottom 0.43 eV above r²SCAN+rVV10's, whose gap is 2.78 eV with the supercell's settings. Unless it is said below, a deep level stays put while those edges move, so its depth changes by that edge's shift.", "The defect's levels aren't settled, since at a charge of +3 and −1 the whole cell rearranged. Started from the same rearrangement, the perfect supercell gains nothing that matters in PBEsol, so the rearrangement is the defect's own, and reaches too far for this cell.", "The study goes on without counting those runs of the defect, so none of the numbers below is settled. That leaves no calculated state at a charge of +3 and −1, though one there may be stable. It may lie far lower, so any formation energy below may be far too high, and any charge beyond those that were calculated is a guess. As the Fermi level rises through the gap, the defect's charge goes from +1 to 0. (+1/0) lies 0.32 eV above the valence-band top and 3.29 eV below the conduction-band bottom.", "At a charge of +1, one O atom nearby moves 1.5 Å, into the empty site, and then has 2 O at 1.36 to 1.45 Å, while 2 other O atoms move 0.8 to 0.9 Å, and 4 atoms have between them formed 3 O–O bonds of 1.36 to 1.52 Å. At a charge of 0, with one unpaired electron and 85% of the atoms' spin on two O, one O atom nearby moves 1.5 Å, into the empty site, and then has 2 O at 1.29 to 1.43 Å, while one other O atom moves 0.8 Å.", "Formation energy, not settled: 8.74 eV with the Fermi level in mid-gap (8.42 eV at the valence-band top and 8.74 eV at the conduction-band bottom), with a chemical potential, counted from the element at 0 K, of −2.56 eV for P, in equilibrium with elemental C, solid CO₂ from the Materials Project, solid NH₄Cl from the Materials Project, solid HPO₃ from our own calculations and solid (NH₄)₄P₄O₁₂ from the Materials Project. By these energies the crystal can't form from Cl₂, H₂, N₂ and O₂ at 1000 K and 1 bar (−1.20 eV for Cl, −0.71 eV for H, −1.03 eV for N and −1.10 eV for O), so, of the growths that its competing phases allow, the one that needs the least of those gases is taken, whether or not it is the best. These energies put the crystal 171 meV per atom above its competing phases of other formulas, so it is taken as level with them, which narrows the chemical potentials' range or fixes them.", "At a charge of +1 the defect can capture an electron from the conduction-band bottom, which frees 3.29 eV. Its luminescence isn't settled, since with the atoms held the charge of 0 didn't stay on the defect, so these numbers are only for information. The atoms then move, by 6.6 amu^½ Å in mass-weighted distance, and give 2.67 eV to phonons, so the emission peaks at 0.62 eV. Of that relaxation, 0.20 eV is the correction for the cell's size, mostly for the ions' polarisation beyond it. The motion and its forces are only those within the cell. By the forces that set off that motion, the phonons' mean energy is 35 meV, and so the Huang–Rhys factor is 76. That makes the band 0.72 eV wide at half its height in the cold, and 0.94 eV at 300 K. The two states' parabolas cross 0.04 eV up, which is the classical barrier to capture without light. Any error in HSE06's gap passes into these energies.", "At a charge of +3, +1 and −1 at least one starting structure didn't settle, or rearranged the whole cell, and is left out.", "These further numbers aren't settled. A state at a charge of −1 isn't counted, since the whole cell rearranged. If it is counted, then by r²SCAN+rVV10's own states, at +1, 0 and −1, (0/−1) lies 1.40 eV above the valence-band top. The formation energy in mid-gap is then 8.34 eV, under the conditions of growth that favour the defect most."], "on_the_method": {"known_error": "This sort of defect wasn't checked systematically, but donors' levels deeper than 0.1 eV were 0.4 eV from measured ones on average, and anion vacancies' 0.6 eV; formation energies were 0.5 eV off for Schottky and Frenkel pairs, nearly all in halides, and a like calculation of neutral oxygen vacancies was 0.8 eV off."}}, "run_times": {"this_property": ["Our DFT code, r²SCAN single point, 2 runs (78 atoms): 9 s (16 k-points) and 25 s (60 k-points) on 16 vCPUs (Intel Xeon).", "Our DFT code, r²SCAN single point with band energies, 3 runs (78 atoms): from 20 s (3×3×3 k-mesh, bands at 4 k-points) to 31 s (16 k-points, bands at 25 k-points) on 16 vCPUs (Intel Xeon), summing to 77 s.", "Our DFT code, HSE06 single point with band energies (78 atoms, 16 k-points, bands at 1 k-point): 4.8 min on 32 vCPUs (Intel Xeon).", "Our DFT code, r²SCAN DFPT Γ-point phonons, permittivity and Born charges with their ground state (78 atoms, 24 k-points, further k-points of its own for the field's response): 9.4 min on 16 vCPUs (Intel Xeon).", "pydefect, finite-size charge corrections, 18 runs: 2 to 4 s each on 4 vCPUs, summing to 40 s.", "Its runs, timed or not, include those on the perfect crystal, and any on an element, but not those behind its hull of competing phases."]}}